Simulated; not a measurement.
{"title": "The residual resistivity of amorphous Ru54Ta36N10", "composition, at.%": {"Ru": 54.3, "Ta": 35.7, "N": 10.0}, "series": ["The residual resistivity of amorphous Ru–Ta–N with Ru:Ta about 3:2", "The residual resistivity of amorphous Ru–Ta–N with about 10 at.% N"], "method": "The Kubo–Greenwood formula, summed by our own script on the levels and velocities of plane-wave PAW DFT in VASP 6.6.1, in r²SCAN, PBEsol and LDA, all on structures that PBEsol relaxed at 520 eV on 2×2×2 k-points. Each method has one self-consistent run on each cell, on 8 other inequivalent k-points, at 400 eV, with a Gaussian smearing of 0.1 eV and the PBE PAW datasets N, Ru and Ta. The runs have no spin, and no moments were tried. A periodic cell conducts perfectly by itself, so each one's conductivity, as a mean over directions, was summed with an added scattering rate η of 0.1 to 0.5 eV (a Lorentzian's half width), and fitted to 1/(ρ + aη) + cη. The result is the cells' mean ρ, and the extrapolation is our own. The atoms are at rest, so it leaves out phonons, as well as grain boundaries, surfaces, spin–orbit coupling and localisation beyond the cell.", "structures found by": "Three glasses of 140 atoms in a cube were quenched on the learned potential PET-MAD-XS, which has no spin, with every mass set to 40 u. Each random packing was held at 4200 K for 4 ps, cooled to 1260 K at a fixed volume, in 20 ps, and then further at zero pressure. The learned potential PET-MAD relaxed its atoms, and PBEsol then relaxed those and its volume. That is a far faster quench than any real one, and a deposited film may be less dense, differently ordered, partly crystalline or of several phases.", "our tests": "We haven't tested the size of the glass's cell, or the speed of its quench.", "lab check": "This method missed its lab check on glasses. r²SCAN (or PBEsol, for one with moments) was off by a factor of 1.5 on average, where our limit for passing is 1.35, against the measured resistivities of 14 amorphous alloys of transition metals with Si, Al or N. It was too low for 12 of them, and sevenfold too low for the richest in Si. It also put two of Ti with Si in the wrong order, among three pairs that differ only in composition. All were of two elements, only one had N, and none had Cu, Ru, Rh, Ir, B, C, O or two transition metals.", "results": {"r²SCAN": {"the residual resistivity, in µΩ·cm": 161, "the same from each cell alone, µΩ·cm": [161, 162, 159], "the same from η of 0.2 to 0.6 eV, µΩ·cm": 159, "states at the Fermi level, per eV and atom": 0.68}, "PBEsol": {"the residual resistivity, in µΩ·cm": 151, "the same from each cell alone, µΩ·cm": [152, 153, 148], "the same from η of 0.2 to 0.6 eV, µΩ·cm": 149, "states at the Fermi level, per eV and atom": 0.73}, "LDA": {"the residual resistivity, in µΩ·cm": 148, "the same from each cell alone, µΩ·cm": [150, 150, 145], "the same from η of 0.2 to 0.6 eV, µΩ·cm": 147, "states at the Fermi level, per eV and atom": 0.73}}, "the methods' range, as % of their mean": 8, "each element's rough share of the states at the Fermi level within the atoms' spheres, in r²SCAN, %": {"Ru": 71, "Ta": 28, "N": 1}, "the relaxed cells, in PBEsol": {"density, g/cm³": 13.9, "shortest and typical distance from an atom of the first element to the nearest of the second, Å": {"N–N": [2.51, 2.86], "N–Ta": [1.97, 2.07], "N–Ru": [1.92, 2.13], "Ta–Ta": [2.74, 2.96], "Ta–Ru": [2.4, 2.55], "Ru–Ru": [2.34, 2.58]}}, "the first cell": {"vectors, Å": [[12.663, 0.0, 0.0], [0.0, 12.663, 0.0], [0.0, 0.0, 12.663]], "atoms, Å": [["N", 10.85, 8.79, 4.52], ["N", 6.18, 3.22, 2.34], ["N", 6.25, 0.6, 2.88], ["N", 4.14, 8.05, 9.09], ["N", 10.91, 5.91, 5.59], ["N", 10.51, 1.4, 5.14], ["N", 2.97, 0.89, 10.31], ["N", 3.82, 0.26, 3.98], ["N", 1.62, 9.25, 8.3], ["N", 4.54, 4.01, 11.96], ["N", 4.27, 6.87, 2.73], ["N", 0.51, 10.86, 4.81], ["N", 1.29, 7.61, 3.21], ["N", 6.49, 5.14, 0.47], ["Ru", 1.24, 0.9, 6.48], ["Ru", 7.96, 2.72, 6.46], ["Ru", 2.58, 9.73, 11.86], ["Ru", 4.87, 10.28, 3.07], ["Ru", 9.27, 0.88, 10.12], ["Ru", 4.2, 3.43, 2.62], ["Ru", 9.97, 11.41, 3.38], ["Ru", 9.28, 5.91, 4.33], ["Ru", 0.29, 0.57, 0.99], ["Ru", 7.29, 4.75, 5.33], ["Ru", 11.38, 7.15, 0.8], ["Ru", 1.33, 6.23, 4.81], ["Ru", 6.95, 11.14, 6.65], ["Ru", 6.11, 10.18, 9.41], ["Ru", 0.99, 4.75, 9.35], ["Ru", 0.91, 3.0, 11.79], ["Ru", 4.68, 10.75, 0.5], ["Ru", 6.41, 7.1, 12.52], ["Ru", 10.76, 11.71, 1.0], ["Ru", 3.99, 8.38, 1.17], ["Ru", 8.61, 7.14, 1.82], ["Ru", 12.49, 2.91, 7.64], ["Ru", 6.08, 3.64, 8.17], ["Ru", 9.58, 4.98, 6.83], ["Ru", 9.72, 10.31, 5.72], ["Ru", 2.67, 12.39, 0.24], ["Ru", 8.05, 1.14, 12.66], ["Ru", 3.6, 1.59, 7.07], ["Ru", 0.3, 8.38, 11.44], ["Ru", 10.93, 1.09, 2.96], ["Ru", 7.58, 10.73, 3.88], ["Ru", 9.32, 2.87, 1.48], ["Ru", 2.2, 4.56, 0.94], ["Ru", 4.75, 6.18, 8.99], ["Ru", 8.71, 10.18, 9.97], ["Ru", 5.72, 8.33, 7.6], ["Ru", 11.09, 9.13, 2.41], ["Ru", 11.77, 4.85, 4.19], ["Ru", 0.75, 7.98, 6.96], ["Ru", 12.22, 6.84, 9.0], ["Ru", 0.8, 10.47, 9.78], ["Ru", 11.79, 2.07, 10.06], ["Ru", 0.33, 10.92, 12.47], ["Ru", 5.03, 12.14, 8.1], ["Ru", 9.52, 7.32, 8.68], ["Ru", 0.9, 0.99, 3.55], ["Ru", 2.45, 10.53, 1.94], ["Ru", 11.66, 10.08, 7.44], ["Ru", 5.93, 1.22, 6.37], ["Ru", 1.54, 3.85, 3.45], ["Ru", 6.15, 6.83, 3.73], ["Ru", 5.4, 0.65, 12.25], ["Ru", 2.36, 12.43, 8.58], ["Ru", 6.84, 12.26, 10.48], ["Ru", 1.85, 3.74, 6.15], ["Ru", 8.74, 9.94, 1.47], ["Ru", 9.38, 3.15, 11.31], ["Ru", 2.2, 2.08, 1.55], ["Ru", 7.93, 7.26, 6.08], ["Ru", 9.78, 11.92, 7.85], ["Ru", 6.99, 2.25, 10.56], ["Ru", 8.4, 0.71, 2.76], ["Ru", 10.76, 9.53, 12.27], ["Ru", 4.12, 10.36, 6.0], ["Ru", 11.14, 11.77, 10.65], ["Ru", 11.17, 4.36, 12.57], ["Ru", 8.69, 5.51, 10.34], ["Ru", 2.54, 7.01, 12.26], ["Ru", 3.38, 7.82, 6.04], ["Ru", 3.55, 3.87, 8.24], ["Ru", 10.73, 6.8, 11.08], ["Ru", 7.0, 7.76, 9.93], ["Ru", 8.65, 3.26, 8.85], ["Ru", 6.8, 9.86, 11.87], ["Ru", 4.72, 3.63, 5.73], ["Ru", 12.41, 5.35, 6.86], ["Ta", 3.61, 5.39, 4.1], ["Ta", 3.58, 9.92, 8.45], ["Ta", 0.45, 5.72, 11.66], ["Ta", 3.04, 2.02, 4.53], ["Ta", 2.51, 11.47, 4.28], ["Ta", 7.34, 4.84, 2.65], ["Ta", 9.44, 3.0, 4.18], ["Ta", 10.26, 1.88, 7.31], ["Ta", 2.03, 7.7, 9.63], ["Ta", 6.58, 2.3, 4.04], ["Ta", 8.65, 0.22, 5.38], ["Ta", 12.3, 2.55, 5.03], ["Ta", 6.81, 11.8, 1.47], ["Ta", 0.94, 8.65, 1.35], ["Ta", 6.12, 4.77, 10.67], ["Ta", 0.58, 5.93, 2.17], ["Ta", 1.35, 10.7, 6.79], ["Ta", 1.03, 0.25, 10.99], ["Ta", 11.63, 12.22, 5.46], ["Ta", 12.28, 3.02, 1.87], ["Ta", 8.91, 8.52, 3.92], ["Ta", 6.09, 3.06, 0.37], ["Ta", 0.2, 8.87, 4.49], ["Ta", 10.77, 7.72, 6.44], ["Ta", 10.92, 1.4, 12.42], ["Ta", 2.33, 5.89, 7.35], ["Ta", 6.15, 8.99, 5.11], ["Ta", 10.88, 4.49, 9.2], ["Ta", 4.28, 0.53, 2.03], ["Ta", 7.46, 5.77, 8.16], ["Ta", 4.78, 1.64, 9.44], ["Ta", 4.06, 11.7, 10.69], ["Ta", 4.69, 8.5, 11.06], ["Ta", 11.09, 9.22, 9.66], ["Ta", 5.29, 6.05, 6.33], ["Ta", 3.16, 4.99, 10.75], ["Ta", 6.49, 8.74, 1.85], ["Ta", 8.3, 9.27, 7.67], ["Ta", 5.59, 12.18, 4.63], ["Ta", 8.7, 8.15, 11.9], ["Ta", 8.9, 11.55, 12.03], ["Ta", 10.34, 5.22, 2.16], ["Ta", 3.38, 2.24, 12.0], ["Ta", 12.64, 11.29, 2.75], ["Ta", 7.55, 0.67, 8.27], ["Ta", 1.84, 2.3, 9.15], ["Ta", 3.22, 8.38, 3.69], ["Ta", 8.5, 5.19, 0.05], ["Ta", 4.51, 5.69, 1.05], ["Ta", 12.25, 12.65, 8.41]]}, "run_times": ["melting and quenching, on the learned potential PET-MAD-XS, 3 runs (140 atoms): 1,273 to 1,296 s each on 4 vCPUs (AMD EPYC).", "relaxations with the learned potential PET-MAD, and not DFT, 3 runs (140 atoms): 20 to 38 s each on 4 vCPUs (AMD EPYC, Intel Xeon).", "PBEsol relaxation, in VASP, 5 runs (140 atoms): 1,593 to 4,594 s each on 32 vCPUs (AMD EPYC).", "r²SCAN single point with optical matrix elements, in VASP, 3 runs (140 atoms): 1,146 to 1,992 s each on 32 vCPUs (AMD EPYC).", "PBEsol single point with optical matrix elements, in VASP, 3 runs (140 atoms): 762 to 1,246 s each on 32 vCPUs (AMD EPYC).", "LDA single point with optical matrix elements, in VASP, 3 runs (140 atoms): 815 to 1,697 s each on 32 vCPUs (AMD EPYC, Intel Xeon)."]}